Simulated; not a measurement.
{"formula": "GaPO4", "space_group": "R-3", "property": "refractive index and optical absorption", "method": {"name": "r²SCAN by independent particles, moved to HSE06's gap, without excitons, local fields, phonons or spin–orbit coupling", "program": "dft", "known_error": "In our tests on 54 crystals with direct gaps over 1.2 eV, it missed the refractive index measured below the gap by 3% on average, while Abbe numbers were about a quarter too high, and absorption near the edge was often only half the measured."}, "notes": ["The onsets share the error of HSE06's gap. In our tests on 19 crystals other than halides to which it gave over 6 eV, HSE06 missed the measured gap, mostly an edge of absorption, by 0.65 eV on average, and was usually too narrow.", "The remaining notes are on the crystal's structure and ground state.", "The gap in r²SCAN is typically 20 to 30% too narrow, by our tests."], "caution": "The crystal's structure or ground state is in some doubt; see the notes after the results.", "structure": {"cell": {"a": 13.738, "c": 15.501}, "sites": [["Ga", "18f", 0.0057, 0.2286, 0.405], ["P", "18f", 0.0044, 0.2286, 0.6032], ["O", "18f", 0.0049, 0.2779, 0.514], ["O", "18f", 0.0156, 0.6307, 0.9975], ["O", "18f", 0.0713, 0.9001, 0.3987], ["O", "18f", 0.0768, 0.5331, 0.296]], "relaxed_in": "r²SCAN", "starting_structure": "a calculated one from the Materials Cloud three-dimensional crystals database, as copied in the data set Massive Atomic Diversity"}, "values": {"refractive_index_at_long_wavelengths": 1.35, "electronic_permittivity": 1.83, "refractive_index_at_589_nm": 1.36, "birefringence_at_long_wavelengths": 0.0, "birefringence_at_589_nm": 0.0, "abbe_number": 71, "onset_of_direct_absorption_at_1_per_μm_eV": 7.49, "onset_above_band_gap_eV": 0.72, "onset_of_direct_absorption_at_10_per_μm_eV": 8.38, "direct_absorption_at_589_nm_per_μm": 0, "efficiency_of_an_ideal_solar_cell_0.5_μm_thick_by_direct_absorption_percent": 0.0}, "measured": ["Measured on GaPO4 (P3121): electronic permittivity 2.57 (optical).", "Measured on GaPO4 (quartz type, P3121): refractive index 1.603 (at 589 nm).", "Measured on GaPO4 (cristobalite type): refractive index 1.56 (at 589 nm)."], "ground_state": {"method": "r²SCAN", "program": "dft", "energy_above_hull_meV_per_atom": 41, "magnetic_order": "none"}, "notes_on_the_results": {"notes": ["Every transition is moved up by 1.16 eV, which makes the least direct gap 6.77 eV, as in HSE06. That is also its band gap.", "The transition across r²SCAN's least direct gap, at Γ, is forbidden or nearly so: its Kane energy 2|p|²/m is under 0.01 eV. The first transition at that point whose mean Kane energy is 1 eV or more lies 1.53 eV higher.", "Direct absorption that is under 1 per μm, but can still matter in a thick piece, begins at the least direct gap of 6.77 eV.", "Some polarisation reaches 1 per μm at 7.46 eV, and at 7.75 eV all of them do, a spread of 0.29 eV. By axis, it is first reached at 7.46 eV across c and 7.75 eV along c.", "Up to 14 eV, the mean ε₂, smoothed, has peaks of 1.2 at 9.0 eV, 1.4 at 12.0 eV and 1.9 at 13.4 eV.", "The remaining notes are on the crystal's structure and ground state.", "The crystal lies 41 meV per atom above another structure of this formula, a measured one (COD 1518035) in space group P3_121."]}, "run_times": {"this_property": ["HSE06 single point (36 atoms, 2×2×2 k-mesh): 29 s on 32 vCPUs (Intel Xeon).", "r²SCAN single point with independent-particle optics, 2 runs (36 atoms, 3×3×3 k-mesh): 22 s (1 k-point for the optics, 99 empty bands) and 3.9 min (168 empty bands) on 16 vCPUs (AMD EPYC).", "Together these used 84 vCPU-minutes."]}}